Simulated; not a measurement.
{"formula": "PbMoO4", "space_group": "I4_1/a", "property": "the elastic constants, and the bulk, shear and Young's moduli", "method": {"name": "small strains, starting from the crystal as relaxed in r²SCAN", "program": "VASP 6.6.1", "run_in": "r²SCAN", "as_run": ["VASP strained the relaxed crystal, in r²SCAN."], "in_general": "The cell is strained slightly along each independent direction, its atoms are relaxed, and the elastic constants are read from the stresses, in the ground state's own method and magnetic order. The moduli are Hill's means for a dense polycrystal at 0 K. They say how a perfect crystal gives at first, and nothing of when it yields or breaks. Our DFT code, VASP or ABINIT gives the forces and stresses, and our own scripts fit the constants to them. Outside our DFT code they also relax the atoms, and they correct VASP's stress for its cutoff."}, "notes": ["VASP strained the relaxed crystal, in r²SCAN."], "values": {"bulk_modulus_in_GPa": 75, "shear_modulus_in_GPa": 26, "Young's_modulus_in_GPa": 71}, "structure": {"origin_choice": 2, "cell": {"a": 5.457, "c": 12.076}, "sites": [["Pb", "4a", 0, 0.25, 0.125], ["Mo", "4b", 0, 0.25, 0.625], ["O", "16f", 0.1385, 0.0165, 0.7063]], "relaxed_in": "r²SCAN", "starting_structure": "a measured one from the Crystallography Open Database"}, "notes_on_the_results": {"notes": ["Elastic constants in GPa (atoms relaxed under strains of about 1%, x along a and y in the plane of a and b): C₁₁ = 113, C₁₂ = 70.5, C₁₃ = 54.3, C₃₃ = 98.2, C₄₄ = 27.0, C₆₆ = 39.7, C₁₆ = −13.7.", "A polycrystal, by Hill's mean: bulk modulus 75.2 GPa, shear modulus 26.5 GPa, Young's modulus 71.1 GPa, Poisson's ratio 0.34."]}, "run_times": {"this_calculation": ["The learned potential PET-OMat, finite-difference Hessian to precondition DFT's relaxation, 5 runs (12 atoms): 10 to 11 s each on 4 vCPUs (AMD EPYC), summing to 51 s.", "VASP, r²SCAN relaxation in a fixed cell for the elastic constants, 5 runs (12 atoms, 128 k-points): from 74 s (1 step) to 16 min (5 steps) on 16 vCPUs, summing to 42 min.", "Together these used 11 vCPU-hours."]}}